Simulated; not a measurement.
{"formula": "CsPb2Br5", "space_group": "I4/mcm", "property": "an insulator's gap by self-consistent GW, the same whatever the starting functional", "method": {"name": "QSGW, starting from the crystal as relaxed in r²SCAN+rVV10", "program": "VASP 6.6.1; our DFT code", "as_run": ["QSGW, by VASP on top of our DFT code's G₀W₀, on the structure that r²SCAN+rVV10 relaxed in our DFT code, without spin–orbit coupling or phonons. Starting from HSE06, the levels and orbitals are iterated in both G and the screening."], "by_quantity": ["band gap, least direct gap: QSGW"], "in_general": "Quasiparticle self-consistent GW iterates the levels and orbitals until they reproduce themselves, so it doesn't depend on the starting functional. Its screening lacks the attraction between electrons and holes and is too weak, so its gaps were 0.55 eV wider than measured ones on average over 154 crystals (Großmann and colleagues, 2025). Spin–orbit coupling and phonons, which both narrow gaps, are left out. Our DFT code calculates the first step and VASP the further cycles. Our own scripts extrapolate the first step in plane waves and k-points, add the cycles' change, corrected for their coarse mesh, and interpolate onto denser bands."}, "notes": ["QSGW, by VASP on top of our DFT code's G₀W₀, on the structure that r²SCAN+rVV10 relaxed in our DFT code, without spin–orbit coupling or phonons. Starting from HSE06, the levels and orbitals are iterated in both G and the screening."], "structure": {"cell": {"a": 8.452, "c": 14.983}, "sites": [["Cs", "4a", 0, 0, 0.25], ["Pb", "8h", 0.1653, 0.6653, 0], ["Br", "4c", 0, 0, 0], ["Br", "16l", 0.1527, 0.6527, 0.3691]], "relaxed_in": "r²SCAN+rVV10", "starting_structure": "a calculated one from the Materials Project"}, "values": {"band_gap_by_QSGW_in_eV": 5.73, "least_direct_gap_by_QSGW_in_eV": 5.98}, "notes_on_the_results": {"notes": ["Band gap by QSGW: 5.73 eV, indirect, from a point near k = (0.53, 0, 0.02) to the zone-boundary point k = (0, 0, 1). The least direct gap is 5.98 eV, at a point near k = (0.13, 0.13, 1). Here k is in the reciprocal axes of the conventional cell.", "Between the two edge states HSE06 gives a gap of 3.87 eV, one step of GW from it gives 4.99 and QSGW gives 5.73.", "Spin–orbit coupling narrows r²SCAN's gap by 0.60 eV, which isn't included."], "on_the_method": {"caveats": ["The numerical error is about ±0.18 eV, its largest part from interpolating between the mesh's k-points."], "uncertainty_of_the_calculation": {"band gap": "0.18 eV"}}}, "run_times": {"this_calculation": ["Our DFT code, G₀W₀@HSE06 quasiparticle energies with their ground state (16 atoms, 4 k-points, 1,287 bands, 100 eV screening cutoff): 1.8 min on 4 vCPUs (AMD EPYC).", "Our DFT code, G₀W₀@HSE06 quasiparticle energies with their ground state (16 atoms, 16 k-points, 1,287 bands, 100 eV screening cutoff): 3.3 min on 16 vCPUs (AMD EPYC).", "Our DFT code, G₀W₀@r²SCAN quasiparticle energies with their ground state, 2 runs (16 atoms, 1 k-point): 15 s (1,287 bands, 100 eV screening cutoff) and 56 s (1,446 bands, 105 eV screening cutoff) on 4 vCPUs (AMD EPYC).", "Our DFT code, G₀W₀@r²SCAN quasiparticle energies with their ground state (16 atoms, 1 k-point, 2,714 bands, 165 eV screening cutoff): 81 s on 16 vCPUs (AMD EPYC).", "Our DFT code, G₀W₀@r²SCAN quasiparticle energies with their ground state (16 atoms, 1 k-point, 5,233 bands, 260 eV screening cutoff): 89 s on 60 vCPUs (AMD EPYC).", "Our DFT code, r²SCAN+rVV10 single point with band energies (16 atoms, 16 k-points, bands at 2 k-points): 7 s on 4 vCPUs (AMD EPYC).", "Our DFT code, r²SCAN single point, 2 runs (16 atoms): 6 s (16 k-points) and 13 s (75 k-points) on 4 vCPUs (AMD EPYC).", "Our DFT code, r²SCAN single point with band energies, 4 runs (16 atoms, 16 k-points): from 6 s (bands at 38 k-points) to 30 s (bands at 35 k-points) on 16 vCPUs, summing to 61 s.", "Our DFT code, r²SCAN single point with band energies (16 atoms, 16 k-points, bands at 4 k-points): 6 s on 4 vCPUs (AMD EPYC).", "Our DFT code, r²SCAN+SOC single point with band energies (16 atoms, 16 k-points, with a search for the band edges over many further k-points): 52 s on 16 vCPUs (Intel Xeon)."]}}